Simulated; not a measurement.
{"formula": "Fe3Co4Zn", "space_group": "P4/mmm", "property": "magnetocrystalline anisotropy and orbital moments", "method": {"name": "r²SCAN with spin–orbit coupling, in the projected form, by second variation, summed by tetrahedra, without the spins' canting", "program": "dft", "known_error": "On 20 ferromagnetic metals in our tests, given their measured structures and orders, it had the measured easy direction for 16 and the anisotropy constant within a factor of two for 10, but another order can reverse its sign. r²SCAN has no unique form for spins that can tilt. On 60 random magnets with small cells, in the DFT code but with smearing, older PAW data and coarser k-meshes, the spin–orbit part in its multicollinear form, which we trust less, differed from the projected form's by a median of 21%, and had the other sign for 6."}, "notes": ["The anisotropy is for 0 K, and includes the dipolar energy. We haven't tested the orbital moments against measurements.", "An element's sites are numbered as they come in the structure.", "The remaining notes are on the crystal's structure and ground state.", "r²SCAN puts the magnetic metals Cr, Fe and Co too low in energy beside many of their compounds, so one that has been made can seem unstable, most of all where that element is among its competing phases.", "r²SCAN can give a metal moments that are too large, or that the real one lacks, and can choose the wrong order."], "structure": {"cell": {"a": 4, "c": 5.669}, "sites": [["Fe", "1a", 0, 0, 0], ["Fe", "1b", 0, 0, 0.5], ["Fe", "1c", 0.5, 0.5, 0], ["Co", "4i", 0, 0.5, 0.2423], ["Zn", "1d", 0.5, 0.5, 0.5]], "relaxed_in": "r²SCAN", "starting_structure": "a calculated one from the Alexandria database"}, "values": {"anisotropy_constant_MJ_per_m3": -0.4, "anisotropy_energy_meV_per_magnetic_atom": -0.032, "easy_plane_at_right_angles_to": "c", "direction_is_clear_of_the_k_point_error": true, "field_that_turns_it_out_of_the_plane_T": 0.54, "spin_magnetisation_T": 1.88, "orbital_moments_μB": {"spins along c": {"Fe1": 0.049, "Fe2": 0.047, "Fe3": 0.049, "Co": 0.062}, "spins along a": {"Fe1": 0.049, "Fe2": 0.051, "Fe3": 0.046, "Co": 0.066}}}, "ground_state": {"method": "r²SCAN", "program": "dft", "energy_above_hull_meV_per_atom": 29, "magnetic_order": "ferromagnetic"}, "notes_on_the_results": {"notes": ["Spin–orbit coupling is added to the collinear state by second variation. In r²SCAN the spin moments within atomic spheres are Fe1 2.99, Fe2 2.97, Fe3 2.93, Co 1.71, Zn −0.09 μB. The magnetic atoms are taken to be those of Fe1, Fe2, Fe3 and Co.", "The spins lie in the plane at right angles to c. Along c they cost 0.0324 meV per magnetic atom more, so K = −0.40 MJ/m³, to within about 0.03 from the k-points and how they are summed.", "In meV per magnetic atom, the energy along a less that along c is made of −0.0339 from spin–orbit coupling in second variation with smearing, +0.0051 from removing the smearing and −0.0036 from the dipolar fields between the atoms (without a sample's shape). Half the change in each element's spin–orbit energy is Fe +0.0023, Co −0.0406, Zn +0.0048. That splits what two elements cause together equally between them, and would add up to the first part if second order were exact.", "Orbital moments are means over a site's atoms, projected on orthogonalised (Löwdin) atomic orbitals, in second variation, and positive where parallel to the atom's spin.", "As a magnet it has no easy axis, and so no magnetic hardness.", "The dipolar part is summed over the spin density of the run without spin–orbit coupling. It leaves out each atom's field on itself, taking an atom to be all the points that lie nearest to it.", "In its projected form, r²SCAN sees the spin density only along the direction that is being tested, so a tilt of the spins away from that direction has no exchange field. Symmetry lets the spins cant when they lie along some of these directions. The projected form leaves out the energy of that canting, which can exceed the whole anisotropy, and reverse its sign.", "The finest k-mesh has 4,000 points. The directions' energies are summed on it by tetrahedra, which have no smearing but converge more slowly with the k-mesh. The density, the spin and orbital moments and the elements' shares have a Gaussian smearing of 0.1 eV. The PAW data and the cutoff, of 561 eV, are the defaults of the DFT code.", "The remaining notes are on the crystal's structure and ground state.", "Another structure of this formula, one from our own calculations in space group R-3m, lies 8 meV per atom below the crystal."]}, "run_times": {"this_property": ["r²SCAN single point (8 atoms, 500 k-points, spin-polarised): 22 s on 4 vCPUs (Intel Xeon).", "NumPy and SciPy, dipolar sum over the spin density: 4 s on 4 vCPUs (Intel Xeon).", "r²SCAN single point with force-theorem magnetic anisotropy, continued from the converged state (8 atoms, 500 k-points, 4,000-point k-mesh for the non-self-consistent bands, spin-polarised): 4.4 min on 4 vCPUs (Intel Xeon).", "Together these used 19 vCPU-minutes."]}}